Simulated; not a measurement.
{"formula": "Na2Pt(OH)6", "space_group": "P-3", "property": "orbital make-up of the electronic states", "method": {"name": "r²SCAN+rVV10, with Löwdin's projections of the states", "program": "our DFT code", "known_error": "In our tests on 61 crystals, our DFT code and VASP agreed within 0.05 eV on a centre and 1 point on a share nine times in ten, but another choice of orbitals often changes a share by 10 to 60% of itself, and typically moves a centre by 0.1 eV, or by 0.3 for an early metal's d and 0.7 for a metal's p."}, "notes": ["Our DFT code projects the states on free atoms' orbitals, made orthogonal by Löwdin's method, and our own script averages over energy, so counts and shares are approximate.", "A shell's centre is the mean energy of the middle 80% of its filled states, over all its element's atoms, and its marks are the means around their 10% and 90% points. Its count includes its share of the bonds, so a formally empty shell has one too.", "What a shell has below the lowest energy that is counted, as in the 2s bands of N, O and F, is left out, so its count can be short.", "Energies are from the valence-band top, and states are counted down to −12 eV. A shell may have gaps between its marks, so its centre is a mean and needn't be a level. Weight in a distant band can pull a mark far out, and the centre too.", "The shares of the highest filled and the lowest empty state are means over any states that are degenerate with them. Those within 0.3 eV can differ, since a flatter band nearby can outweigh that state.", "The rest of the states lies in shells that aren't named, such as most elements' outer s, or in no orbital, as between the atoms. Most metals' empty p shells aren't projected on, so their neighbours' counts and shares take in part of that weight.", "These states are calculated without spin–orbit coupling, which would split Pt 5d.", "The remaining notes are on the crystal's structure and ground state.", "In our tests on compounds of Rh, Ir, Pd, Pt or Au with oxygen or a halogen, the gap in r²SCAN+rVV10 was typically 30 to 50% narrower than HSE06's, which may itself be too wide."], "structure": {"cell": {"a": 5.758, "c": 4.545}, "sites": [["Na", "2d", "1/3", "2/3", -0.056], ["Pt", "1a", 0, 0, 0], ["O", "6g", 0.0216, 0.3025, 0.247], ["H", "6g", 0.1479, 0.3325, 0.4057]], "relaxed_in": "r²SCAN+rVV10", "starting_structure": "a measured one, of the deuterated compound, from the Crystallography Open Database"}, "values": {"filled_shells": {"Pt 5d": {"electrons_per_atom": 7.7, "centre_eV": -3.16, "lower_mark_eV": -7.0, "upper_mark_eV": -0.3}, "O 2p": {"electrons_per_atom": 5.0, "centre_eV": -3.6, "lower_mark_eV": -6.8, "upper_mark_eV": -1.0}, "H 1s": {"electrons_per_atom": 0.3, "centre_eV": -6.22, "lower_mark_eV": -7.4, "upper_mark_eV": -2.9}}, "shares_within_0.3_eV_of_the_valence_band_top_percent": {"O 2p": 56, "Pt 5d": 42, "H 1s": 1, "the rest": 2}, "shares_within_0.3_eV_of_the_conduction_band_bottom_percent": {"Pt 5d": 47, "O 2p": 39, "H 1s": 3, "the rest": 11}, "shares_of_the_highest_filled_state_percent": {"O 2p": 60, "Pt 5d": 39, "the rest": 1}, "shares_of_the_lowest_empty_state_percent": {"Pt 5d": 48, "O 2p": 37, "H 1s": 4, "the rest": 12}}, "ground_state": {"method": "r²SCAN+rVV10", "program": "our DFT code", "energy_above_hull_meV_per_atom": 0, "magnetic_order": "none"}, "notes_on_the_results": {"notes": ["The remaining notes are on the crystal's structure and ground state.", "Its volume ends 7% smaller than in the measured structure from which it began. The calculation leaves out thermal and zero-point expansion."]}, "run_times": {"this_property": ["Our DFT code, r²SCAN+rVV10 single point with density of states (15 atoms, 150 k-points, 1,452-point k-mesh for the density of states): 12 s on 16 vCPUs (AMD EPYC)."]}}